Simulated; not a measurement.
{"formula": "Zr5Bi", "space_group": "P-62m", "property": "optical response and colour of a metal", "method": {"name": "r²SCAN", "program": "dft", "known_error": "In our tests on 21 metals, its reflectance near 633 nm missed the measured one by 4 percentage points in the median, but by 19 to 28 in copper, TiN and AuAl₂, and in an earlier test by 38 in VN."}, "notes": ["The spectrum is that of independent particles, without local fields or spin–orbit coupling. The free electrons' damping isn't calculated, but taken as 0.1 eV. The transitions between bands are smeared by 0.1 eV, and their lifetimes, which would smooth peaks and dips, are left out.", "A reflectance is a flat surface's at normal incidence, and the colour is that of its mirror reflection in daylight. They and ε are means over polarisations. The film is free-standing and has that mean ε, and the sunlight is AM1.5G. The sphere is far smaller than the wavelength, and a value for a range is a mean over photon energy. The dip is the lowest clear local minimum from 390 to 750 nm, and its place is only rough.", "These are the figures of the magnetic order that is given, and can change much with that order. The plasma energy and colour can be far off if the moments are false.", "The lowest plasmon is taken as the first energy at which ε₁ rises through zero with an ε₂ under 2, or under 5 if that zero is sharp. The strongest peak of energy loss can lie far higher. Over 8 eV ε₁ often grazes zero, so the plasmon can be many eV wide, and another zero could have counted. Its energy hasn't been tested against measurement."], "caution": "The crystal's structure or ground state is in some doubt; see the notes after the results.", "structure": {"cell": {"a": 5.578, "c": 5.212}, "sites": [["Zr", "2c", "1/3", "2/3", 0], ["Zr", "3g", 0.3203, 0, 0.5], ["Bi", "1a", 0, 0, 0]], "relaxed_in": "r²SCAN", "starting_structure": "a calculated one from the Open Quantum Materials Database"}, "values": {"unscreened_plasma_energy_of_free_electrons_eV": 2.87, "least_unscreened_plasma_energy_over_polarisations_eV": 2.67, "polarisation_of_plasmon_and_onset": "along c", "lowest_plasmon_eV": 16.62, "interband_onset_eV": null, "reflectance_percent": {"450 nm": 58, "550 nm": 57, "633 nm": 61, "650 nm": 61}, "permittivity_at_633_nm": {"ε1": -2.2, "ε2": 30}, "dip_in_reflectance": {"wavelength_nm": 400, "reflectance_percent": 54}, "interband_ε2": {"0.5 eV": 44, "0.75 eV": 47, "1 eV": 48, "1.25 eV": 38, "1.5 eV": 30, "2 eV": 29, "3 eV": 17, "5 eV": 8.4}, "plasmonic_quality_−ε1/ε2_at_633_nm": 0.07, "colour_CIELAB": {"L*": 81, "a*": 2, "b*": 1, "C*": 2}, "sunlight_absorbed_by_an_opaque_piece_percent": 40, "daylight_through_a_10_nm_film_percent": 18, "width_of_hyperbolic_range_eV": 0.0, "absorption_of_a_small_sphere_in_water_um2_per_um3": {"400 to 700 nm": 12, "700 to 1350 nm": 3.8}, "mean_interband_ε2_from_800_to_2500_nm": 42}, "ground_state": {"method": "r²SCAN", "program": "dft", "energy_above_hull_meV_per_atom": 115, "magnetic_order": "ferromagnetic", "kind_of_order_is_decided_in_this_method": false}, "notes_on_the_results": {"notes": ["The free electrons' plasma energy is 2.87 eV (2.7 across c and 3.2 along c). The plasmon is given for light polarised along c, where the crystal conducts best. That polarisation's ε₁ first rises through zero at 0.50 eV, but with an ε₂ of 46 that is too damped to count as a plasmon. The lowest zero that is sharp, or has little loss, is the plasmon at 16.62 eV.", "For light polarised along c, the ε₂ of the transitions between bands is already over 1 at 0.3 eV, the lowest energy that is looked at, so no onset is given. A clear window, in which it stays under 1 just above the plasmon, is looked for only where the plasmon lies under 5 eV.", "At 633 nm, by axis, ε is 1.3 + 28i across c and −9.1 + 35i along c. Depending on the polarisation, it reflects 58% across c and 67% along c, a contrast of 9 points.", "The absorption of a small sphere of it in water has no strong, clear peak between 0.5 and 5 eV, but rises to 64 μm² per μm³ by 5 eV. The sphere's plasmon needs ε₁ near −3.5 and a small ε₂.", "From 1.83 eV to 2.05 eV, ε₁ is negative for one polarisation and positive for another, and that is the widest of several such stretches. But to count as hyperbolic it has to be larger in size than ε₂ in both, and no such range is 0.05 eV wide. Within that stretch it comes nearest at 1.87 eV, where ε is 2.4 + 28i across c and −4.1 + 40i along c.", "The remaining notes are on the crystal's structure and ground state.", "Another structure of this formula, one from Alexandria in space group Cmmm, lies 61 meV per atom below the crystal.", "The magnetic order is undecided, since the lowest states are too close to rank with confidence. DFT often gives a metal weak moments that the real one lacks, so this one's may not be real."]}, "run_times": {"this_property": ["r²SCAN single point with independent-particle optics (6 atoms, 810 k-points, 105 bands, k·p interpolation between the k-points, spin-polarised): 3.4 min on 4 vCPUs (Intel Xeon)."]}}